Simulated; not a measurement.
{"formula": "Cs2Al2O(PO4)2", "space_group": "P-1", "property": "electronic permittivity and Born charges", "method": {"name": "HSE06 perturbation theory, with the ions held, on the structure from r²SCAN", "program": "dft", "known_error": "In our tests of HSE06 on 19 crystals without moments, the electronic permittivity was typically 2% from the measured one, and at worst 35% too low."}, "notes": ["The indices and the reflectance, at normal incidence, hold well below the gap and above the vibrations, and the polarisability is by Clausius and Mossotti's relation. A single permittivity is a mean over directions, and the single index and the reflectance follow from the mean electronic permittivity. The principal indices are listed lowest first, and the birefringence is their spread.", "Tensors have x along a and y in the plane of a and b, and a Born tensor is that of the atom at its site's listed position, with a row for each direction of the field. An element's sites are numbered in the structure's order.", "The structure's stability wasn't tested in HSE06.", "The remaining notes are on the crystal's structure and ground state.", "The gap in r²SCAN is typically 20 to 30% too narrow, by our tests."], "structure": {"cell": {"a": 4.928, "b": 7.148, "c": 8.073, "alpha": 96.43, "beta": 106.9, "gamma": 108.73}, "sites": [["Cs", "2i", 0.2278, 0.7983, 0.6504], ["Al", "2i", 0.1525, 0.2362, 0.969], ["P", "2i", 0.384, 0.6488, 0.2256], ["O", "1a", 0, 0, 0], ["O", "2i", 0.0893, 0.696, 0.2002], ["O", "2i", 0.2804, 0.4143, 0.1724], ["O", "2i", 0.4001, 0.2643, 0.5876], ["O", "2i", 0.4805, 0.2605, 0.9125]], "relaxed_in": "r²SCAN", "starting_structure": "a calculated one from the Materials Project"}, "values": {"electronic_permittivity": 2.36, "refractive_index": 1.53, "principal_refractive_indices": [1.528, 1.535, 1.542], "birefringence": 0.014, "reflectance_below_the_gap": 0.045, "electronic_polarisability_Å3_per_formula_unit": 18.6, "electronic_permittivity_tensor": [[2.36, 0, 0], [0, 2.35, 0.02], [0, 0.02, 2.36]], "born_charges_e": [{"site": "Cs", "mean": 1.34, "tensor": [[1.39, 0.01, -0.02], [0, 1.24, -0.04], [0.01, -0.03, 1.38]]}, {"site": "Al", "mean": 2.75, "tensor": [[2.84, -0.09, 0.16], [0.09, 2.91, 0.1], [-0.16, -0.06, 2.51]]}, {"site": "P", "mean": 3.33, "tensor": [[3.37, 0.09, -0.14], [-0.04, 3.27, 0.13], [0.13, 0.2, 3.34]]}, {"site": "O1", "mean": -1.8, "tensor": [[-1.44, -0.12, -0.01], [-0.21, -2.6, 0.12], [0.06, 0.14, -1.37]]}, {"site": "O2", "mean": -1.66, "tensor": [[-2.37, 0.42, -0.51], [0.38, -1.21, 0.15], [-0.4, 0.16, -1.4]]}, {"site": "O3", "mean": -1.67, "tensor": [[-1.18, 0.14, 0.09], [0.12, -2.29, -0.6], [0.08, -0.52, -1.55]]}, {"site": "O4", "mean": -1.49, "tensor": [[-1.34, -0.05, -0.18], [-0.04, -1.15, -0.16], [-0.25, -0.15, -1.99]]}, {"site": "O5", "mean": -1.69, "tensor": [[-2.0, -0.46, 0.61], [-0.42, -1.47, 0.34], [0.56, 0.33, -1.6]]}]}, "ground_state": {"method": "r²SCAN", "program": "dft", "energy_above_hull_meV_per_atom": 0, "magnetic_order": "none"}, "run_times": {"this_property": ["HSE06 single point (15 atoms, 12 k-points): 9 s on 16 vCPUs (AMD EPYC).", "HSE06 DFPT permittivity and Born charges with their ground state (15 atoms, 12 k-points, further k-points of its own for the field's response): 43 s on 16 vCPUs (AMD EPYC).", "Together these used 14 vCPU-minutes."]}}